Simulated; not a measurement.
{"formula": "LiCaYBr6", "space_group": "P-31c", "property": "point defect", "of": {"defect": "Mg on Li's site"}, "method": {"name": "r²SCAN+rVV10 supercell at one k-point, searched from several starting structures in PBEsol, corrected for its size, and set against HSE06's band edges", "program": "VASP 6.6.1, with our DFT code for the band edges and the permittivity, and pydefect 0.10.1 for the correction"}, "notes": ["Charges from +1 to −1 were calculated, in a supercell of 54 atoms whose images lie 12.0 Å apart. There, at one mean-value k-point, away from Γ, VASP relaxed ten defect structures with PBEsol, and then, with r²SCAN+rVV10, the best at each charge that the defect held. A relaxation stops, often at its first step in the second functional, once it is predicted to gain under 4 meV more in the first or 8 meV in the second, and that gain is counted. One that runs out of steps may have up to 50 meV left. The size correction (after Kumagai and Oba) uses a static permittivity of 8.3 to 8.7 by axis.", "The remaining notes are on the crystal's structure and ground state.", "The gap of a halide in r²SCAN+rVV10 is typically 25 to 35% too narrow, by our tests."], "caution": "Some of these results are doubtful; see the notes after them.", "values": {"host_band_gap_eV": 5.22, "stable_charges": [1, 0], "further_charges_may_be_stable": true, "transition_levels": [{"charges": "+1/0", "above_valence_band_eV": 4.31, "below_conduction_band_eV": 0.91, "kind": "electron localised at the defect"}], "formation_energy_with_fermi_level_at_valence_band_top_eV": {"+1": -3.4, "0": 0.91, "-1": 6.62}, "formation_energy_with_fermi_level_in_mid_gap_eV": -0.8, "growth_for_these_energies": {"favours_the_defect": "most", "chemical_potentials_from_elements_at_0_K_eV": {"Mg": 0.0, "Li": -0.9}, "in_equilibrium_with": ["the phases into which the crystal would decompose, in its place", "elemental Mg", "solid LiBr from the Materials Project", "solid Li₆MgBr₈ from the Materials Project"]}, "unpaired_electrons": {"+1": 0, "0": 1}, "capture_of_a_carrier": {"charge_before": 0, "captures": "hole", "zero_phonon_line_eV": 4.31, "relaxation_energy_eV": 0.43, "mean_phonon_energy_meV": 25, "huang_rhys_factor": 17.6, "classical_barrier_to_nonradiative_capture_eV": 8.63, "emission_peak_if_radiative_eV": 3.88, "emission_width_at_300_K_eV": 0.37}}, "structure": {"cell": {"a": 6.932, "c": 12.756}, "sites": [["Li", "2c", "1/3", "2/3", 0.25], ["Ca", "2b", 0, 0, 0], ["Y", "2d", "2/3", "1/3", 0.25], ["Br", "12i", 0.0074, 0.3499, 0.127]], "relaxed_in": "r²SCAN+rVV10", "starting_structure": "a calculated one from the Alexandria database"}, "ground_state": {"method": "r²SCAN+rVV10", "program": "our DFT code", "energy_above_hull_meV_per_atom": 9, "magnetic_order": "none"}, "notes_on_the_results": {"notes": ["Aligned by the mean electrostatic potential, HSE06's valence-band top lies 0.45 eV below r²SCAN+rVV10's, and its conduction-band bottom 0.31 eV above r²SCAN+rVV10's, whose gap is 4.46 eV with the supercell's settings. Unless it is said below, a deep level stays put while those edges move, so its depth changes by that edge's shift.", "At the level (+1/0) the electron is localised on a single Y (one with 6 Br neighbours). Its energy is taken from the orbital that it fills, in the distorted cell with that orbital empty, since r²SCAN would spread it out, and moves with the conduction-band bottom from r²SCAN to HSE06. It isn't known whether the defect can turn negative, since no starting structure put a second electron into the first one's distortion.", "At a charge of +1, it has 6 Br at 2.67 Å, where Li had 6 Br at 2.73 Å. At a charge of 0 the defect has the localised electron. 75% of its orbital is on one Y. The Y's 6 bonds to Br, of 2.76 to 2.85 Å, lengthen by between 0.02 and 0.08 Å.", "At a charge of −1 it or the atoms near it can rearrange, but the best such structure that was found misses being stable by 0.50 eV where it comes nearest: it has 6 Br at 2.86 to 3.02 Å and 1 Y at 3.13 Å, where Li had 6 Br at 2.73 Å, and lies 0.4 Å off the site.", "These energies put the crystal 9 meV per atom above its competing phases of other formulas, which is within the functional's error, so it is taken as level with them, which narrows the chemical potentials' range or fixes them.", "At a charge of 0 the defect can capture a hole from the valence-band top, which frees 4.31 eV. The atoms then move, by 2.3 amu^½ Å in mass-weighted distance, and give 0.43 eV to phonons, so the emission peaks at 3.88 eV. Of that relaxation, 0.27 eV is the correction for the cell's size, mostly for the ions' polarisation beyond it. The motion and its forces are only those within the cell. By the forces that set off that motion, the phonons' mean energy is 25 meV, and so the Huang–Rhys factor is 18. That makes the band 0.24 eV wide at half its height in the cold, and 0.37 eV at 300 K. The two states' parabolas cross 8.6 eV up, which is the classical barrier to capture without light. Any error in HSE06's gap passes into these energies. Stiff modes rule the phonons' mean energy, so the Huang–Rhys factor is a lower bound. The hole is taken from its band's edge, though by this method it first traps itself in this crystal, by 0.63 eV, which would lower the zero-phonon line by as much. In our tests in GaN, this method's emission peaks were 0.15 to 0.9 eV too low.", "At a charge of −1 the extra electrons spread widely from each of the search's usual starting structures that settled in PBEsol, whose conduction band lies too low. So three distorted starting structures were relaxed again at a k-point where that band lies 0.12 eV higher. The lowest structure that kept those electrons localised was relaxed in r²SCAN+rVV10 at the usual k-point, and kept them there too.", "By this method an electron also traps itself in the perfect crystal, by 0.31 eV, so no more than the rest of its depth binds it to the defect.", "Br₂ is taken as no richer than at 1000 K and 1 bar, and all else is at 0 K. With the Fermi level less than 3.40 eV above the valence-band top its energy is below zero, so it would form until it had pushed the Fermi level back.", "Only the nearest neighbours are listed, so longer bonds may be left out. HSE06 often makes so wide a gap too narrow, by a few tenths of an eV or, in the widest, by over 2 eV, so levels may lie further from one edge or both than is given, and one just inside the true gap may be missed. The edges' error also passes into the formation energies of charged states, and of those with a shallow or localised carrier."], "on_the_method": {"known_error": "Twenty donors' levels were 0.15 eV from measured ones on average, but the seven deeper than 0.1 eV were 0.4 off and the worst 1.4; formation energies were 0.5 eV off for Schottky and Frenkel pairs, nearly all in halides, and a like calculation of neutral oxygen vacancies was 0.8 eV off."}}, "run_times": {"this_property": ["Our DFT code, r²SCAN single point, 2 runs (18 atoms): 13 s (32 k-points) and 17 s (75 k-points) on 4 vCPUs (Intel Xeon).", "Our DFT code, r²SCAN single point with band energies (18 atoms, 32 k-points, bands at 25 k-points): 7 s on 16 vCPUs (Intel Xeon).", "Our DFT code, r²SCAN single point with band energies, 2 runs (18 atoms): 18 s (48 k-points, bands at 4 k-points) and 19 s (32 k-points, bands at 9 k-points) on 4 vCPUs (Intel Xeon).", "Our DFT code, HSE06 single point (18 atoms, 12 k-points): 29 s on 16 vCPUs (Intel Xeon).", "Our DFT code, r²SCAN DFPT Γ-point phonons, permittivity and Born charges with their ground state (18 atoms, 32 k-points, further k-points of its own for the field's response): 39 s on 16 vCPUs (Intel Xeon).", "pydefect, finite-size charge corrections, 17 runs: 2 to 4 s each on 4 vCPUs (Intel Xeon), summing to 42 s.", "Its runs, timed or not, include those on the perfect crystal, and any on an element, but not those behind its hull of competing phases."]}}